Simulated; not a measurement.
{"material": "amorphous SiO₂/largely crystalline HfO₂ with an oxide layer of 75% Al and 25% Pb", "family": "dipole layers between amorphous silica and largely crystalline hafnia", "design": {"dopant": "Pb", "codopant": "Al", "share": 75}, "added_cations_1e14_per_cm2": {"Al": 5.44, "Pb": 1.81}, "method": "Learned potentials made this structure. NEP89 quenched the two films, and PET-MAD relaxed them, and then, with every mass set to 25 u, melted the middle of the stack at 5000 K, held it at 3200 K for 4.5 ps, cooled it to 1400 K in 9 ps and then to 100 K, and relaxed it. r²SCAN at 500 eV (PAW, Γ point, dipole correction) then relaxed it for up to 12 steps, towards 0.12 eV/Å. Atoms tagged 0 stayed where the potentials put them, and those tagged 2 moved as one body. The undoped stacks' and crystalline oxides' values were calculated beforehand in the DFT code, with the same PAW files. A threshold shift is the vacuum step of a blank, which is the same stack with a layer of HfO₂, less this stack's.", "check_against_measurements": "This method missed its check: for six elements, differences between mean shifts were 0.32 V off, where 0.25 was allowed and predicting no change gives 0.44. That supports a large change's direction, and not its size. The other quantities are unchecked. Measured with Al alone, in other stacks: +40 mV for each 10¹⁴/cm² (Suarez-Segovia et al., IEEE Electron Device Letters), and +0.12 V for 0.56 nm of its oxide (Zheng et al., IEEE Transactions on Electron Devices, 2022). No measured shift was compared for Pb.", "limits": "There is no silicon channel, gate metal or fixed charge, and the layer was put at the interface by hand. The potentials have no explicit long-range electrostatics. PET-MAD's energies favour large dipoles more than r²SCAN's do, so it probably exaggerates differences between layers. The slab's free faces can set its gap. The melt's height is fixed by an assumed volume for each oxide, which the added thickness mostly repeats.", "note": "This is one small glass. Its step scatters from glass to glass by 0.6 to 1.2 V, depending on the layer, so only the mean of many is a prediction. A state's shares are as the DFT code divides it among the atoms, and another division would give other shares.", "zero_of_the_shifts": "The blank only adds HfO₂ to HfO₂, which should shift nothing, yet its vacuum step lies 0.26 ± 0.05 V from that of the stack with no layer, for an unknown cause. So the zero of these shifts is unsure by about that much, and those from the blank were mostly more negative than the measured ones. This layer's mean shift is negative from the blank and positive from the stack with no layer, so the calculation doesn't show which way it moves a threshold.", "threshold_shift_of_all_cells_V": {"mean": -0.208, "standard_error": 0.081, "cells": 128, "mean_from_the_stack_with_no_layer": 0.057}, "r2SCAN": {"vacuum_step_hafnia_less_silica_eV": -2.143, "slab_gap_eV": 3.578, "highest_filled_state_shares": {"O": 0.96, "Si": 0.03, "Hf": 0.0, "Pb": 0.0, "Al": 0.01}, "lowest_empty_state_shares": {"O": 0.39, "Si": 0.0, "Hf": 0.61, "Pb": 0.0, "Al": 0.0}, "threshold_shift_V": 1.596, "largest_force_left_eV_per_angstrom": 0.062, "dopants": {"Al": {"effective_coordination_number": 4.04, "oxygen_bond_angstrom": 1.786, "share_of_its_oxygens_on_Si": 0.5, "share_of_its_oxygens_on_Hf": 0.59}, "Pb": {"effective_coordination_number": 5.08, "oxygen_bond_angstrom": 2.527, "share_of_its_oxygens_on_Si": 0.5, "share_of_its_oxygens_on_Hf": 0.75}}, "Si_O_Si_bridges": 40, "oxygens_on_one_Si": 16, "O_O_bonds": 0}, "structure_from_the_learned_potentials": {"cell_angstrom": [10.5, 10.5, 29.0], "elements": "O O Si Si O O O O O Si O O O Si Si Si O O Si O Si O O Si O Si O Si O O O O O O O Si Si O Si O Si Si Si O O O Si Si O Si O O O O Si O O Si O O O O O O Si O O O O O Si O Hf O O O O Hf Hf Hf O O O O O Hf O Hf O Hf O O O O Hf Hf O O Hf O O O Hf Hf Hf O O O O Hf O O Hf O O Hf Hf O O O O O O O O Hf O Hf O O O O Hf O O O Hf Hf O Hf O O Hf O O Pb O Al Al O Al O Al Al Pb O O Al O O O O O", "tags": "0101110001010011111010110011101101100000001000010100000110111011010100112212122211112121211122221212111212221122211211221221111211121221222112121111111111111111111", "positions_angstrom": [[4.548, 9.423, 6.397], [9.863, 3.548, 9.408], [1.286, 8.733, 9.006], [0.36, 2.348, 9.884], [2.214, 9.981, 12.666], [3.787, 1.274, 11.053], [8.358, 1.677, 8.567], [8.595, 7.397, 7.861], [8.01, 4.345, 7.673], [4.18, 5.506, 10.278], [7.079, 8.586, 5.908], [1.827, 3.944, 13.171], [4.397, 6.359, 8.784], [4.321, 5.8, 7.288], [4.694, 7.776, 12.384], [3.67, 10.471, 12.059], [9.073, 9.145, 9.859], [0.183, 7.392, 12.295], [9.661, 6.239, 11.872], [0.946, 1.65, 8.549], [9.35, 7.596, 9.31], [2.76, 8.645, 8.319], [5.969, 1.508, 9.813], [6.562, 3.197, 15.222], [8.089, 6.135, 5.681], [7.242, 4.876, 6.328], [4.471, 9.15, 11.457], [4.486, 2.241, 9.883], [9.796, 9.918, 12.327], [6.336, 0.711, 5.425], [4.924, 6.495, 11.371], [2.674, 5.347, 10.891], [6.229, 2.314, 7.465], [5.995, 8.058, 13.416], [4.365, 0.187, 13.553], [0.662, 1.818, 6.939], [0.393, 9.435, 6.332], [3.767, 2.085, 8.399], [6.037, 2.273, 5.867], [2.039, 2.406, 6.363], [8.977, 3.139, 8.136], [6.831, 1.205, 8.465], [0.682, 3.664, 14.331], [0.237, 0.528, 6.033], [6.647, 10.227, 7.844], [4.456, 2.57, 5.726], [3.451, 2.866, 6.982], [10.028, 10.119, 10.764], [1.895, 8.942, 5.89], [1.577, 4.366, 11.61], [9.952, 2.892, 6.854], [6.951, 3.549, 5.356], [3.434, 4.455, 7.264], [9.718, 8.455, 5.738], [8.378, 7.651, 6.273], [4.647, 3.882, 10.167], [1.557, 2.973, 10.747], [3.227, 8.516, 6.745], [9.977, 1.217, 10.607], [0.113, 4.982, 11.5], [1.08, 2.414, 15.291], [3.613, 6.975, 6.417], [7.839, 4.088, 15.786], [3.444, 7.679, 13.4], [6.135, 9.835, 6.347], [8.834, 6.615, 10.482], [0.512, 7.299, 9.183], [7.169, 9.559, 15.307], [0.296, 9.447, 7.945], [5.799, 5.492, 6.722], [6.081, 8.342, 15.055], [1.089, 9.613, 10.353], [1.552, 0.162, 22.115], [5.387, 8.916, 21.635], [1.153, 1.719, 17.91], [0.184, 0.165, 23.587], [1.324, 7.116, 19.989], [9.389, 1.911, 23.215], [1.551, 7.162, 22.113], [9.389, 8.91, 23.217], [4.113, 7.094, 19.824], [3.967, 1.397, 18.311], [1.051, 8.948, 18.107], [9.795, 10.4, 16.354], [5.432, 7.165, 23.594], [10.302, 9.053, 19.64], [8.244, 0.161, 23.643], [2.665, 7.286, 18.347], [2.664, 1.912, 21.831], [8.161, 7.088, 17.699], [6.692, 5.412, 17.902], [6.852, 1.882, 18.067], [0.185, 7.164, 23.588], [8.244, 3.662, 23.642], [4.136, 8.91, 23.219], [6.801, 7.162, 22.12], [3.82, 9.092, 18.431], [0.137, 5.417, 21.63], [2.494, 0.115, 18.177], [7.912, 1.912, 21.831], [2.084, 10.314, 16.244], [1.36, 0.193, 20.006], [8.003, 3.671, 18.052], [1.552, 3.662, 22.114], [5.559, 8.791, 19.483], [8.243, 7.161, 23.644], [5.432, 0.164, 23.592], [7.913, 5.413, 21.83], [6.764, 1.589, 15.53], [5.43, 2.052, 19.494], [7.915, 8.911, 21.831], [5.433, 3.664, 23.594], [4.136, 5.411, 23.22], [9.793, 7.528, 16.52], [1.357, 5.626, 17.913], [4.137, 1.91, 23.22], [2.988, 9.248, 14.63], [6.66, 7.142, 19.919], [0.137, 8.916, 21.631], [5.386, 5.416, 21.636], [7.179, 9.024, 17.961], [0.184, 3.663, 23.586], [2.991, 3.662, 23.642], [4.204, 3.784, 19.304], [9.275, 0.207, 19.253], [10.43, 1.917, 19.518], [6.657, 3.738, 19.932], [6.801, 0.161, 22.12], [6.145, 0.142, 20.023], [9.211, 2.155, 17.286], [9.263, 5.318, 17.843], [2.992, 0.161, 23.642], [5.269, 5.468, 19.511], [0.137, 1.916, 21.629], [2.665, 8.912, 21.827], [1.227, 3.678, 19.96], [9.388, 5.412, 23.216], [6.8, 3.662, 22.12], [5.385, 1.917, 21.636], [0.078, 5.334, 19.49], [9.739, 3.288, 13.726], [2.991, 7.161, 23.641], [7.824, 0.316, 16.981], [2.664, 5.412, 21.829], [6.823, 3.384, 13.633], [2.912, 3.586, 17.418], [8.602, 5.773, 13.009], [0.54, 8.974, 16.264], [0.646, 6.276, 16.351], [1.956, 7.526, 16.324], [8.364, 4.301, 13.865], [9.278, 7.372, 19.336], [0.164, 1.494, 16.423], [0.636, 8.948, 12.847], [6.75, 0.519, 13.434], [6.549, 6.972, 15.883], [4.184, 5.976, 17.552], [5.559, 5.618, 16.506], [0.572, 5.007, 15.238], [4.655, 8.777, 15.654], [9.258, 3.564, 19.617], [0.905, 8.906, 14.538], [5.268, 3.996, 15.844]]}, "structure_after_r2SCAN": {"cell_angstrom": [10.5, 10.5, 29.0], "elements": "O O Si Si O O O O O Si O O O Si Si Si O O Si O Si O O Si O Si O Si O O O O O O O Si Si O Si O Si Si Si O O O Si Si O Si O O O O Si O O Si O O O O O O Si O O O O O Si O Hf O O O O Hf Hf Hf O O O O O Hf O Hf O Hf O O O O Hf Hf O O Hf O O O Hf Hf Hf O O O O Hf O O Hf O O Hf Hf O O O O O O O O Hf O Hf O O O O Hf O O O Hf Hf O Hf O O Hf O O Pb O Al Al O Al O Al Al Pb O O Al O O O O O", "tags": "0101110001010011111010110011101101100000001000010100000110111011010100112212122211112121211122221212111212221122211211221221111211121221222112121111111111111111111", "positions_angstrom": [[4.548, 9.423, 6.397], [9.86, 3.546, 9.414], [1.286, 8.733, 9.006], [0.389, 2.372, 9.875], [2.51, 9.86, 12.575], [3.846, 1.235, 11.002], [8.358, 1.677, 8.567], [8.595, 7.397, 7.861], [8.01, 4.345, 7.673], [4.321, 5.488, 10.218], [7.079, 8.586, 5.908], [2.181, 4.012, 12.971], [4.397, 6.359, 8.784], [4.321, 5.8, 7.288], [5.044, 7.73, 12.192], [3.93, 10.397, 11.947], [9.116, 9.156, 9.922], [0.375, 7.445, 12.107], [9.839, 6.278, 11.797], [0.946, 1.65, 8.549], [9.36, 7.61, 9.309], [2.76, 8.645, 8.319], [6.001, 1.499, 9.82], [6.99, 3.126, 15.002], [8.089, 6.135, 5.681], [7.242, 4.876, 6.328], [4.736, 9.097, 11.283], [4.518, 2.232, 9.857], [10.001, 9.944, 12.379], [6.336, 0.711, 5.425], [5.211, 6.406, 11.246], [2.803, 5.43, 10.768], [6.229, 2.314, 7.465], [6.383, 8.04, 13.16], [4.712, 0.093, 13.385], [0.662, 1.818, 6.939], [0.393, 9.435, 6.332], [3.767, 2.085, 8.399], [6.037, 2.273, 5.867], [2.039, 2.406, 6.363], [8.977, 3.139, 8.136], [6.831, 1.205, 8.465], [1.108, 3.707, 14.171], [0.237, 0.528, 6.033], [6.647, 10.227, 7.844], [4.456, 2.57, 5.726], [3.451, 2.866, 6.982], [10.104, 10.138, 10.793], [1.895, 8.942, 5.89], [1.746, 4.418, 11.464], [9.952, 2.892, 6.854], [6.951, 3.549, 5.356], [3.434, 4.455, 7.264], [9.718, 8.455, 5.738], [8.378, 7.651, 6.273], [4.725, 3.858, 10.138], [1.654, 3.014, 10.628], [3.227, 8.516, 6.745], [10.03, 1.239, 10.638], [0.273, 5.012, 11.408], [1.603, 2.485, 15.107], [3.613, 6.975, 6.417], [8.284, 3.995, 15.59], [3.837, 7.555, 13.239], [6.135, 9.835, 6.347], [8.882, 6.61, 10.481], [0.512, 7.299, 9.183], [7.627, 9.518, 15.004], [0.296, 9.447, 7.945], [5.799, 5.492, 6.722], [6.542, 8.294, 14.801], [1.145, 9.629, 10.349], [2.265, 0.172, 21.845], [6.1, 8.926, 21.366], [1.733, 1.719, 17.67], [0.896, 0.176, 23.318], [2.013, 7.131, 19.738], [10.102, 1.922, 22.946], [2.264, 7.172, 21.844], [10.102, 8.92, 22.948], [4.783, 7.122, 19.565], [4.552, 1.41, 18.053], [1.66, 8.944, 17.843], [10.265, 10.405, 16.121], [6.145, 7.175, 23.324], [10.965, 9.045, 19.407], [8.956, 0.172, 23.374], [3.307, 7.298, 18.084], [3.376, 1.922, 21.562], [8.7, 7.066, 17.601], [7.251, 5.382, 17.639], [7.4, 1.873, 17.771], [0.897, 7.175, 23.319], [8.956, 3.672, 23.372], [4.849, 8.92, 22.949], [7.513, 7.172, 21.85], [4.422, 9.119, 18.169], [0.849, 5.428, 21.361], [3.082, 0.127, 17.886], [8.624, 1.922, 21.562], [2.454, 10.37, 15.971], [2.072, 0.18, 19.74], [8.608, 3.636, 17.801], [2.264, 3.672, 21.845], [6.175, 8.818, 19.199], [8.956, 7.171, 23.375], [6.145, 0.174, 23.323], [8.625, 5.423, 21.561], [7.182, 1.516, 15.26], [6.039, 2.05, 19.228], [8.627, 8.921, 21.562], [6.145, 3.674, 23.324], [4.848, 5.421, 22.95], [10.352, 7.559, 16.414], [1.914, 5.701, 17.635], [4.849, 1.921, 22.951], [3.372, 9.049, 14.486], [7.344, 7.156, 19.57], [0.85, 8.926, 21.362], [6.098, 5.427, 21.367], [7.738, 9.062, 17.686], [0.896, 3.673, 23.317], [3.704, 3.673, 23.372], [4.832, 3.785, 19.1], [9.944, 0.207, 19.169], [11.056, 1.916, 19.286], [7.314, 3.722, 19.66], [7.514, 0.171, 21.851], [6.766, 0.154, 19.76], [9.785, 2.128, 17.045], [9.792, 5.326, 17.664], [3.704, 0.172, 23.373], [5.887, 5.456, 19.252], [0.849, 1.927, 21.36], [3.378, 8.922, 21.558], [1.907, 3.711, 19.68], [10.101, 5.422, 22.947], [7.513, 3.672, 21.85], [6.098, 1.927, 21.366], [0.7, 5.339, 19.228], [10.171, 3.276, 13.592], [3.703, 7.172, 23.372], [8.29, 0.31, 16.62], [3.377, 5.422, 21.56], [7.258, 3.348, 13.427], [3.463, 3.599, 17.218], [8.892, 5.815, 13.02], [0.964, 9.027, 16.08], [1.22, 6.37, 16.079], [2.616, 7.546, 16.046], [8.78, 4.262, 13.725], [9.93, 7.368, 19.162], [0.751, 1.448, 16.185], [0.902, 8.948, 12.728], [7.09, 0.43, 13.119], [7.046, 6.94, 15.61], [4.758, 5.948, 17.325], [6.116, 5.578, 16.252], [0.992, 5.072, 15.032], [5.129, 8.723, 15.439], [9.916, 3.554, 19.365], [1.263, 8.717, 14.39], [5.731, 3.95, 15.648]]}, "run_times": ["melt and quench of 2 cells with the learned potential PET-MAD, 64 runs (163 atoms): 2,264 to 5,360 s each on 4 vCPUs (AMD EPYC, Intel Xeon).", "r²SCAN relaxation, 128 runs (163 atoms): 98 to 851 s each on 16 vCPUs (AMD EPYC, Intel Xeon).", "HSE06 single point, 4 runs (163 atoms): 408 to 839 s each on 16 vCPUs (AMD EPYC, Intel Xeon)."]}